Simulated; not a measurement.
{"formula": "BaTi4O9", "space_group": "Pmmn", "property": "point defect", "of": {"defect": "Ba vacancy"}, "method": {"name": "r²SCAN supercell at one k-point, searched from several starting structures in PBEsol, corrected for its size, and set against HSE06's band edges, with the energies of the states that are stable or nearly so from a larger supercell of 224 atoms", "program": "VASP 6.6.1, with our DFT code for the band edges and the permittivity, and pydefect 0.10.1 for the correction", "known_error": "This sort of defect wasn't checked systematically, but donors' levels deeper than 0.1 eV were 0.4 eV from measured ones on average, and anion vacancies' 0.6 eV; formation energies were 0.5 eV off for Schottky and Frenkel pairs, nearly all in halides, and a like calculation of neutral oxygen vacancies was 0.8 eV off; those tests had no larger supercell."}, "notes": ["Charges from +4 to −2 were calculated, in a supercell of 112 atoms whose images lie 9.9 Å apart. There, at one mean-value k-point, away from Γ, VASP relaxed 45 defect structures with PBEsol, and then, with r²SCAN, the best at each charge that the defect held. A relaxation stops, often at its first step in the second functional, once it is predicted to gain under 4 meV more in the first or 8 meV in the second, and that gain is counted. One that runs out of steps may have up to 50 meV left. The size correction (after Kumagai and Oba) uses a static permittivity of 37 to 57 by axis.", "The remaining notes are on the crystal's structure and ground state.", "In a wide-gap oxide of Ti, V, Nb, Ta, Mo or W, the gap in r²SCAN is typically 0 to 15% below the measured edge of absorption, by our tests."], "caution": "Some of these results are doubtful; see the notes after them.", "structure": {"origin_choice": 2, "cell": {"a": 3.786, "b": 14.571, "c": 6.323}, "sites": [["Ba", "2a", 0.25, 0.25, 0.2118], ["Ti", "4e", 0.25, 0.538, 0.695], ["Ti", "4e", 0.25, 0.6284, 0.248], ["O", "2b", 0.25, 0.75, 0.1604], ["O", "4e", 0.25, 0.0104, 0.3485], ["O", "4e", 0.25, 0.0994, 0.7593], ["O", "4e", 0.25, 0.5956, 0.938], ["O", "4e", 0.25, 0.6511, 0.5431]], "relaxed_in": "r²SCAN", "starting_structure": "a calculated one from the Materials Project"}, "values": {"host_band_gap_eV": 4.43, "stable_charges": null, "transition_levels": [{"charges": "+4/+3", "above_valence_band_eV": 0.11, "below_conduction_band_eV": 4.32}, {"charges": "+3/+2", "above_valence_band_eV": 0.79, "below_conduction_band_eV": 3.64}, {"charges": "+2/+1", "above_valence_band_eV": 1.16, "below_conduction_band_eV": 3.27}, {"charges": "+1/0", "above_valence_band_eV": null, "below_conduction_band_eV": null}, {"charges": "0/-2", "above_valence_band_eV": null, "below_conduction_band_eV": null}], "formation_energy_with_fermi_level_at_valence_band_top_eV": {"+4": -0.28, "+3": -0.17, "+2": 0.62, "+1": 1.78, "0": null, "-1": 4.42, "-2": 5.33}, "formation_energy_with_fermi_level_in_mid_gap_eV": 0.9, "growth_for_these_energies": {"favours_the_defect": "most", "chemical_potentials_from_elements_at_0_K_eV": {"Ba": -6.24}, "in_equilibrium_with": ["the phases into which the crystal would decompose, in its place", "O₂ gas at 1000 K and 1 bar", "solid Ba₂Ti₉O₂₀ from the Materials Project", "solid Ba₄Ti₁₃O₃₀ from the Materials Project"]}, "opposite_growth": {"chemical_potentials_from_elements_at_0_K_eV": {"Ba": -3.55}, "in_equilibrium_with": ["the phases into which the crystal would decompose, in its place", "solid Ba₂Ti₉O₂₀ from the Materials Project", "solid Ba₄Ti₁₃O₃₀ from the Materials Project", "solid Ba₃Ti₂₀O₄₀ from the Materials Project"], "adds_to_formation_energy_eV": 2.69}, "unpaired_electrons": {"+4": 0, "+3": 1, "+2": 2, "+1": 1, "0": 0, "-2": 0}}, "ground_state": {"method": "r²SCAN", "program": "our DFT code", "energy_above_hull_meV_per_atom": 9, "magnetic_order": "none"}, "notes_on_the_results": {"notes": ["Aligned by the mean electrostatic potential, HSE06's valence-band top lies 0.67 eV below r²SCAN's, and its conduction-band bottom 0.55 eV above r²SCAN's, whose gap is 3.21 eV with the supercell's settings. Unless it is said below, a deep level stays put while those edges move, so its depth changes by that edge's shift.", "With r²SCAN, VASP also relaxed the states that are stable or nearly so in a larger supercell, of 224 atoms whose images lie 14.7 Å apart, and corrected them likewise. That changed their energies by +0.44 eV at +4, +0.40 eV at +3, +0.23 eV at +2, +0.08 eV at +1, −0.01 eV at 0, +0.07 eV at −1, +0.07 eV at −1 with the hole trapped and 0.00 eV at −2. The results include those changes, while the structures, the relaxation that follows a capture and any other state's energy are the first cell's. Counting from the valence-band top, the first cell alone gave (+4/+3) at 0.15 eV; (+3/+2) at 0.95 eV; (+2/−2) at 1.24 eV. Not all of that is settled. A still larger cell might move (+3/+2) and (+2/+1) by up to as much again, either way.", "At a charge of −2, its 10 nearest O (at first 2.84 to 3.09 Å away) move about 0.1 Å outwards. At a charge of +1, with one unpaired electron and 89% of the atoms' spin on two O, its 10 nearest O (at first 2.84 to 3.09 Å away) move by up to 0.2 Å outwards and 0.1 Å inwards, and two O have formed a bond of 1.33 Å. At a charge of +2, with two unpaired electrons and 96% of the atoms' spin on two O, one O atom nearby moves 1.6 Å towards the site, and then has 1 O at 1.23 Å, while one other O atom moves 1.5 Å towards the site. At a charge of +3, with one unpaired electron and 82% of the atoms' spin on three O, one O atom nearby moves 2.0 Å towards the site, and then has 1 O at 1.23 Å, while one other O atom moves 1.9 Å towards the site. At a charge of +4, one O atom nearby moves 2.8 Å, and then has 1 O at 1.45 Å, while one other O atom moves 1.7 Å away from the site, and 5 atoms have between them formed 3 O–O bonds of 1.45 to 1.49 Å.", "At a charge of 0 it or the atoms near it can rearrange, but the best such structure that was found misses being stable by 0.39 eV where it comes nearest: one O atom nearby moves 1.2 Å, and then has 1 O at 1.50 Å.", "These energies put the crystal 9 meV per atom above its competing phases of other formulas, which is within the functional's error, so it is taken as level with them, which narrows the chemical potentials' range or fixes them.", "The following capture's numbers are only for information, and aren't settled, since the energy of one of its two charges isn't. At a charge of +1 the defect can capture an electron from the conduction-band bottom, which frees 2.86 eV. The atoms then rearrange, by 9.8 amu^½ Å in mass-weighted distance, and give 1.55 eV to phonons, so the emission peaks at 1.31 eV. Of that relaxation, 0.25 eV is the correction for the cell's size, mostly for the ions' polarisation beyond it. The motion and its forces are only those within the cell. An atom moves by 1.5 Å or more, so that distance is too long if a like site lies nearer. By the forces that set off that motion, the phonons' mean energy is 72 meV, and so the Huang–Rhys factor is 22. That makes the band 0.79 eV wide at half its height in the cold, and 0.84 eV at 300 K. The two states' parabolas cross 0.28 eV up, which is the classical barrier to capture without light. Any error in HSE06's gap passes into these energies. This capture is at the level (+1/0), 1.57 eV above the valence-band top and 2.86 eV below the conduction-band bottom. That isn't among the levels above, since the state at a charge of 0 misses being stable by 0.39 eV where it comes nearest. In that state, one O atom nearby moves 1.2 Å, and then has 1 O at 1.50 Å.", "At a charge of 0 or above, the vacancy's holes can bond the anions around it in many ways. So further starting structures brought those anions together, or moved one towards the empty site. The most promising new structures, if any, were also relaxed in r²SCAN, and count where it finds them clearly lower. A still lower one isn't ruled out. That near the valence-band top, and at so high a charge, (+4/+3) may not lie in the gap at all, given the error of the correction for the cell's size.", "The closed shell at a charge of 0 came out unstable beside a stable open one, from whose structure it wasn't started. So a lower form or spin of it may have been missed, and its energy and levels aren't settled.", "These numbers aren't settled, and are only for information. The charges that came out stable are +4, +3, +2, +1 and −2. With the Fermi level at the valence-band top, the formation energy came out at 3.35 eV at a charge of 0. Counted from the valence-band top, the runs put the level (+1/−2) at 1.19 eV.", "O₂ is taken as no richer than at 1000 K and 1 bar, and all else is at 0 K. With the Fermi level less than 0.07 eV above the valence-band top, or less than 1.77 eV below the conduction-band bottom, its energy is below zero, so it would form until it had pushed the Fermi level back.", "The level (+4/+3) lies inside r²SCAN's own valence band, and would leave the gap if it moved with that edge to HSE06's. By this method, the last hole at a charge of +4 and +3 is bound hardly more deeply, if at all, than one that traps itself in the perfect crystal, which gains 0.71 eV with its self-interaction avoided. So it may belong or pass to the host, and those charges may not be stable. Each charge's spin was chosen at a k-point that splits degenerate levels, and in PBEsol unless another came close there, so a higher one may be the true one. Only the nearest neighbours are listed, so longer bonds may be left out. In such a compound of Ti, HSE06's gap may be too wide as well as too narrow, and the levels' depths err with it. The edges' error also passes into the formation energies of charged states, and of those with a shallow or localised carrier."]}, "run_times": {"this_property": ["Our DFT code, r²SCAN single point (28 atoms, 24 k-points): 21 s on 4 vCPUs (AMD EPYC).", "Our DFT code, HSE06 single point with band energies (28 atoms, 18 k-points, bands at 8 k-points): 3.5 min on 16 vCPUs (AMD EPYC).", "Our DFT code, r²SCAN single point with band energies (28 atoms, 64 k-points, bands at 4 k-points): 36 s on 4 vCPUs (AMD EPYC).", "Our DFT code, r²SCAN DFPT Γ-point phonons, permittivity and Born charges with their ground state (28 atoms, 24 k-points, further k-points of its own for the field's response): 1.8 min on 16 vCPUs (Intel Xeon).", "pydefect, finite-size charge corrections, 59 runs: 2 to 9 s each on 4 vCPUs, summing to 3.1 min.", "Its runs, timed or not, include those on the perfect crystal, and any on an element, but not those behind its hull of competing phases."]}}